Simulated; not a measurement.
{"formula": "BaAuTeF", "space_group": "P4/nmm", "property": "infrared spectrum", "method": {"name": "r²SCAN+rVV10, from the harmonic vibrations at Γ and the Born charges, with the response to a field in r²SCAN", "program": "dft", "known_error": "In our tests of r²SCAN on 200 measured infrared and Raman lines of 41 crystals, half of the frequencies were within 1.6% and nine in ten within 7%, soft ones worst, but no intensity was compared with a measurement."}, "notes": ["By symmetry, the optical modes are 2A1g + 2B1g + 4Eg, seen in Raman spectra alone; and 3A2u + 3Eu, seen in infrared spectra alone.", "Only a few kinds of bond are examined in naming a mode's motion, so it may also stretch others.", "The lines are at their harmonic, transverse frequencies, and a negative one is imaginary. Stability away from Γ wasn't calculated. Intensities are areas, averaged over directions and for a mole of the formula as it's written. A relative one has the largest as 100, and is null where symmetry forbids the line. Brackets give the direction of the field that is absorbed. Only the main shares of the kinetic energy are given.", "The values leave out spin–orbit coupling.", "The remaining notes are on the crystal's structure and ground state.", "Without spin–orbit coupling, a narrow gap in r²SCAN+rVV10 of a compound of Sb, Te, Hg or Tl can be too wide as well as too narrow."], "caution": "Some of these results are doubtful; see the notes after them.", "values": {"infrared_active_lines": 6, "strongest_line_cm-1": null, "as_calculated_for_the_unstable_structure": {"strongest_line_cm-1": 237, "its_intensity_km_per_mol": 372, "total_intensity_km_per_mol": 1052, "highest_polar_longitudinal_frequency_cm-1": 315, "lines": [{"frequency_cm-1": -37, "symmetry": "Eg", "relative_intensity": null, "raman_active": true, "kinetic_energy": "Au 73%, Te 24%"}, {"frequency_cm-1": 11, "symmetry": "Eu (⊥ c)", "relative_intensity": 15, "raman_active": false, "kinetic_energy": "Au 59%, Ba 20%, Te 17%", "motion": "stretches Au–Te"}, {"frequency_cm-1": 25, "symmetry": "B1g", "relative_intensity": null, "raman_active": true, "kinetic_energy": "Au 100%", "motion": "stretches Au–Te"}, {"frequency_cm-1": 56, "symmetry": "A2u (∥ c)", "relative_intensity": 0, "raman_active": false, "kinetic_energy": "Au 49%, Ba 45%"}, {"frequency_cm-1": 77, "symmetry": "A2u (∥ c)", "relative_intensity": 27, "raman_active": false, "kinetic_energy": "Te 68%, Ba 22%", "motion": "stretches Au–Te"}, {"frequency_cm-1": 86, "symmetry": "Eg", "relative_intensity": null, "raman_active": true, "kinetic_energy": "Ba 70%"}, {"frequency_cm-1": 93, "symmetry": "Eu (⊥ c)", "relative_intensity": 43, "raman_active": false, "kinetic_energy": "Te 56%, Ba 40%"}, {"frequency_cm-1": 110, "symmetry": "A1g", "relative_intensity": null, "raman_active": true, "kinetic_energy": "Ba 81%, Te 19%"}, {"frequency_cm-1": 120, "symmetry": "Eg", "relative_intensity": null, "raman_active": true, "kinetic_energy": "Te 61%, Ba 26%", "motion": "stretches Au–Te"}, {"frequency_cm-1": 131, "symmetry": "A1g", "relative_intensity": null, "raman_active": true, "kinetic_energy": "Te 81%, Ba 19%", "motion": "stretches Au–Te"}, {"frequency_cm-1": 198, "symmetry": "Eu (⊥ c)", "relative_intensity": 98, "raman_active": false, "kinetic_energy": "F 89%", "motion": "stretches Ba–F"}, {"frequency_cm-1": 203, "symmetry": "B1g", "relative_intensity": null, "raman_active": true, "kinetic_energy": "F 100%", "motion": "stretches Ba–F"}, {"frequency_cm-1": 227, "symmetry": "Eg", "relative_intensity": null, "raman_active": true, "kinetic_energy": "F 98%", "motion": "stretches Ba–F"}, {"frequency_cm-1": 237, "symmetry": "A2u (∥ c)", "relative_intensity": 100, "raman_active": false, "kinetic_energy": "F 90%", "motion": "stretches Ba–F"}]}}, "structure": {"origin_choice": 2, "cell": {"a": 4.563, "c": 9.161}, "sites": [["Ba", "2c", 0.25, 0.25, 0.3486], ["Au", "2a", 0.75, 0.25, 0], ["Te", "2c", 0.25, 0.25, 0.8128], ["F", "2b", 0.75, 0.25, 0.5]], "relaxed_in": "r²SCAN+rVV10", "starting_structure": "a calculated one from the Alexandria database"}, "ground_state": {"method": "r²SCAN+rVV10", "program": "dft", "energy_above_hull_meV_per_atom": 56, "magnetic_order": "none"}, "notes_on_the_results": {"notes": ["The second strongest line, at 198 cm⁻¹, is 98% as strong as the strongest, so a small error could make them change places. No line or strength counts as a value, since the structure is unstable.", "The Born charges, as means over directions and each element's atoms, are 3.14 for Ba, 1.37 for Au, −2.50 for Te and −2.01 for F. A line's dipole needn't follow from the mean Born charges, since their principal values run from 0.56 to 1.77 for Au, from −2.99 to −1.51 for Te and from −2.65 to −1.69 for F.", "An imaginary frequency means that in r²SCAN+rVV10 the crystal would distort along that vibration. Moving the atoms along the vibration at 37i cm⁻¹ would lower the space group to C2/m or P2_1/m, or further, depending on how its components are combined.", "The polar mode at 11 cm⁻¹ is so soft that a small error in the forces would move it far."]}, "run_times": {"this_property": ["r²SCAN+rVV10 finite-difference Γ-point phonons with their ground state, 2 runs (8 atoms): 40 s (128 k-points) and 2.6 min (486 k-points) on 16 vCPUs (Intel Xeon).", "r²SCAN DFPT permittivity and Born charges with their ground state (8 atoms, 128 k-points, 432-point k-mesh for the density and further k-points of its own for the field's response): 40 s on 16 vCPUs (AMD EPYC).", "Together these used 62 vCPU-minutes."]}}